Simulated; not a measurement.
{"material": "NiP₃ on InAlAs₂(110)", "family": "metallic compounds on III–V and II–VI semiconductors", "design": {"semiconductor": "InAlAs2", "face": "(110)", "contact": "NiP3"}, "name": "NiP₃ on InAlAs₂(110)", "semiconductor": "InAlAs2", "semiconductor_face": "(110)", "contact": "NiP3", "contact_structure": "relaxed from COD 1526484", "contact_space_group": "Im-3", "spin": "none, so any magnetic order is left out", "terminating_element": null, "segregated_element": null, "method": "Periodic cells of alternating semiconductor and contact, each with two interfaces and its own orientation of the contact, which takes the strain. The learned potential PET-MAD chose each cell's endings and arrangement. Our DFT code then relaxed all but the semiconductor's middle in r²SCAN (PAW, 480 eV). A barrier joins r²SCAN's Fermi level to the bulk's HSE06 band edges through the electrostatic potential in that middle, with spin–orbit coupling in the valence edge. It and the interface energy are means of the cell's two interfaces. The interface energy is against the bulk semiconductor and the strained contact, whose strain energy is the learned potential's, at the chemical potentials given, which are in the middle of any range that is left free, and against the pure element for any added atoms. That with no reservoir has each cell at the potentials that favour it least, of those that the two crystals allow with the difference between the two mixed elements held as given. A relaxation has settled once its forces are under 0.12 eV/Å and the next step promises under 0.03 eV, or once they are under 0.35 eV/Å and two steps have gained under 0.03 eV.", "check_against_measurements": {"summary": "This method failed its comparison with measurements on such contacts. Against 47 published barriers of cleanly laid contacts on III–V crystals, nearly all pure metals and two on an antimony-covered face, it was 0.30 eV off (root mean square), and 0.19 eV too low on average. The difference between two contacts on one crystal was 0.22 eV off, which is worse than the 0.17 eV of predicting none, though the difference between two semiconductors under one metal did beat that. These compounds, the ordered alloys and interface energies are unchecked. So these values are this method's, and aren't known to be a real contact's.", "properties": {}}, "notes": ["arsenic's chemical potential is against its layers as r²SCAN relaxed them, which lie much further apart than in grey arsenic", "every interface is clean and at 0 K; the search lets the outer 3 to 4 Å of each crystal mix, which for a reactive metal can take up most or all of the contact, as that may be only 11 Å thick", "the search is short and can miss the lowest arrangement, and the barriers have no image lowering or band bending", "the k-mesh is shifted to leave out the zone's centre, so states at a band's very edge aren't sampled; a negative barrier means that the Fermi level lies in the band, and its size is rough", "VASP supplied the band edges' small steps from the k-mesh to the true extrema, and the spin–orbit shift", "the two mixed elements' chemical potentials differ as the energies of formation of InAs and AlAs do, or as nearly as the contact allows", "InAlAs₂ is an ordered crystal, which stands for the alloy with equal parts"], "electron_barrier_eV": 0.7, "hole_barrier_eV": 0.66, "hse06_band_gap_eV": 1.36, "interface_energy_J_per_m2": 1.09, "interface_energy_with_no_reservoir_J_per_m2": 1.25, "values_are": "means over the cells", "cells_without_a_result": 0, "barrier_standard_error_eV": 0.1, "barrier_standard_error_is": "from the 0.14 eV by which such a contact's cells usually scatter", "chemical_potentials_against_the_elements_eV": {"In": -0.37, "Al": -0.85, "As": -0.37, "Ni": -0.67, "P": -0.22}, "cells": [{"contact_face": "(310)", "contact_strains_percent": [6.6, -4.2], "area_angstrom2": 98.1, "formula": "Al24As52In29Ni23P60", "electron_barrier_eV": 0.71, "hole_barrier_eV": 0.65, "interface_energy_J_per_m2": 0.96, "rough_electron_barriers_at_the_semiconductors_upper_and_lower_faces_from_the_field_in_its_middle_eV": [0.79, 0.64], "k_mesh": [4, 2, 1], "largest_force_eV_per_angstrom": 0.073, "relaxation_settled": true, "thickest_mixed_layer_angstrom": 0.0, "contact_atoms": 83, "contact_atoms_over_3.6_angstrom_from_the_semiconductors": 58, "structure_from_the_learned_potential": {"lattice_angstrom": [[-8.311, 0.0, 0.0], [-4.156, -11.803, 0.0], [-0.481, 2.875, 40.574]], "species": ["P", "Ni", "Ni", "P", "P", "P", "P", "P", "P", "Ni", "Ni", "P", "P", "P", "P", "P", "P", "Ni", "Ni", "In", "In", "In", "As", "As", "As", "As", "In", "Al", "Al", "As", "As", "As", "Al", "Al", "As", "As", "As", "In", "As", "As", "In", "In", "In", "Al", "Al", "Al", "Al", "As", "As", "As", "As", "As", "As", "As", "As", "In", "In", "In", "In", "Al", "As", "Al", "As", "Al", "As", "Al", "As", "As", "As", "As", "As", "In", "In", "In", "In", "Al", "As", "Al", "As", "Al", "As", "Al", "As", "As", "As", "As", "As", "In", "In", "In", "In", "Al", "As", "Al", "As", "Al", "As", "Al", "As", "As", "As", "As", "As", "In", "In", "In", "In", "Al", "Al", "As", "Al", "Al", "As", "As", "As", "As", "In", "As", "As", "As", "In", "In", "In", "In", "Ni", "Ni", "Ni", "P", "P", "P", "P", "P", "P", "Ni", "Ni", "P", "P", "P", "P", "P", "P", "Ni", "Ni", "P", "P", "P", "P", "P", "P", "Ni", "Ni", "P", "P", "P", "P", "P", "P", "Ni", "Ni", "P", "P", "P", "P", "P", "P", "Ni", "Ni", "P", "P", "P", "P", "P", "P", "Ni", "Ni", "P", "P", "P", "P", "P", "P", "Ni", "Ni", "P", "P", "P", "P", "P"], "cartesian_positions_angstrom": [[-6.28, -4.676, -17.943], [-4.215, -0.151, -17.32], [-8.342, -0.149, -17.311], [-6.292, -7.576, -16.617], [-3.29, -3.539, -16.343], [-9.265, -3.546, -16.341], [-3.259, -6.441, -16.442], [-9.327, -6.443, -16.443], [-10.435, -11.53, -16.17], [-4.188, -8.455, -16.377], [-8.401, -8.452, -16.376], [-7.39, -10.357, -15.961], [-5.216, -10.349, -15.928], [-6.282, -5.372, -15.816], [-10.447, -9.407, -15.787], [-0.933, -1.35, -15.631], [-3.279, -1.346, -15.631], [-4.193, -5.059, -15.063], [-8.371, -5.078, -15.064], [-6.216, -3.391, -13.735], [-6.178, -8.602, -13.626], [-2.098, -3.906, -13.564], [-8.465, -1.798, -13.475], [-4.001, -1.776, -13.459], [-8.248, -6.865, -13.418], [-4.171, -6.834, -13.4], [-10.373, -8.45, -13.377], [-8.329, 0.002, -11.631], [-4.125, 0.02, -11.625], [-6.221, -10.402, -11.658], [-10.385, -10.443, -11.634], [-6.232, -4.497, -11.312], [-8.243, -5.911, -11.174], [-4.215, -5.903, -11.154], [-2.072, -4.708, -11.119], [-4.143, -1.233, -9.44], [-8.311, -1.232, -9.438], [-6.23, -8.977, -9.386], [-8.284, -7.374, -9.242], [-4.174, -7.375, -9.234], [-10.385, -8.948, -9.402], [-6.23, -2.82, -9.331], [-2.072, -2.832, -9.322], [-4.156, -0.001, -7.278], [-8.307, 0.0, -7.277], [-8.307, -5.896, -7.257], [-4.156, -5.894, -7.254], [-6.231, -4.52, -7.302], [-2.075, -4.528, -7.289], [-6.232, -10.491, -7.258], [-10.386, -10.474, -7.271], [-8.311, -7.249, -5.194], [-4.156, -7.249, -5.194], [-4.156, -1.348, -5.194], [-8.311, -1.348, -5.194], [-10.389, -8.852, -5.194], [-6.233, -8.852, -5.194], [-6.233, -2.951, -5.194], [-2.078, -2.951, -5.194], [-8.311, -5.901, -3.117], [-10.389, -10.455, -3.117], [-4.156, -5.901, -3.117], [-6.233, -10.455, -3.117], [-4.156, 0.0, -3.117], [-6.233, -4.554, -3.117], [0.0, 0.0, -3.117], [-2.078, -4.554, -3.117], [-8.311, -7.249, -1.039], [-4.156, -7.249, -1.039], [-4.156, -1.348, -1.039], [-8.311, -1.348, -1.039], [-10.389, -8.852, -1.039], [-6.233, -8.852, -1.039], [-6.233, -2.951, -1.039], [-2.078, -2.951, -1.039], [-8.311, -5.901, 1.039], [-10.389, -10.455, 1.039], [-4.156, -5.901, 1.039], [-6.233, -10.455, 1.039], [-4.156, 0.0, 1.039], [-6.233, -4.554, 1.039], [0.0, 0.0, 1.039], [-2.078, -4.554, 1.039], [-8.311, -7.249, 3.117], [-4.156, -7.249, 3.117], [-4.156, -1.348, 3.117], [-8.311, -1.348, 3.117], [-10.389, -8.852, 3.117], [-6.233, -8.852, 3.117], [-6.233, -2.951, 3.117], [-2.078, -2.951, 3.117], [-8.311, -5.901, 5.194], [-10.389, -10.455, 5.194], [-4.156, -5.901, 5.194], [-6.233, -10.455, 5.194], [-4.156, 0.0, 5.194], [-6.233, -4.554, 5.194], [0.0, 0.0, 5.194], [-2.078, -4.554, 5.194], [-8.321, -7.324, 7.16], [-4.135, -7.291, 7.262], [-4.16, -1.327, 7.269], [-8.31, -1.337, 7.277], [-6.224, -2.913, 7.237], [-2.09, -2.961, 7.318], [-6.222, -8.894, 7.322], [-10.393, -8.933, 7.364], [-8.279, -5.895, 9.114], [-4.177, -5.946, 9.325], [-6.207, -4.571, 9.245], [-8.292, 0.006, 9.364], [-4.265, -0.036, 9.376], [-6.279, -10.591, 9.382], [-2.067, -4.61, 9.412], [-10.405, -10.379, 9.608], [-8.15, -7.269, 11.05], [-1.946, -2.76, 11.279], [-4.298, -7.329, 11.372], [-4.135, -1.404, 11.407], [-8.1, -1.31, 11.403], [-6.289, -9.044, 11.465], [-6.176, -3.108, 11.45], [-10.309, -8.498, 11.678], [-7.185, -5.487, 12.744], [-4.878, -6.788, 13.541], [-8.823, -1.955, 13.536], [-4.723, -1.937, 13.59], [-6.778, -9.454, 14.01], [-9.639, -5.428, 14.196], [-3.54, -5.392, 14.311], [-9.894, -8.394, 14.378], [-6.764, -1.572, 14.366], [-3.786, -8.403, 14.645], [-8.83, -10.303, 14.764], [-4.761, -10.33, 14.8], [-6.696, -7.332, 14.715], [-1.491, -0.518, 14.808], [-3.757, -0.496, 14.837], [-1.413, -3.335, 14.919], [-3.741, -3.315, 14.935], [-10.946, -11.206, 15.044], [-8.815, -6.798, 15.826], [-4.635, -6.825, 15.989], [-6.759, -2.211, 16.49], [-5.658, -10.194, 16.804], [-7.934, -10.175, 16.786], [-2.574, -6.333, 16.835], [-3.738, -1.198, 16.994], [-1.473, -1.206, 16.976], [-4.663, -3.218, 17.076], [-8.83, -3.216, 17.07], [-7.887, -5.243, 17.175], [-5.611, -5.236, 17.203], [-6.774, -0.086, 17.199], [-5.628, -8.101, 17.49], [-7.924, -8.074, 17.46], [-2.586, -4.194, 17.556], [-8.849, -11.478, 18.367], [-4.69, -11.487, 18.366], [-2.606, -6.984, 18.985], [-5.606, -3.05, 19.144], [-7.906, -3.059, 19.14], [-6.768, -11.014, 19.409], [-7.904, -5.912, 19.364], [-5.63, -5.908, 19.376], [-8.842, -7.937, 19.559], [-4.696, -7.94, 19.572], [-3.751, -9.957, 19.724], [-9.786, -9.954, 19.724], [-2.601, -4.861, 19.66], [-5.617, -0.988, 19.931], [-7.914, -0.995, 19.93], [-6.767, -8.89, 20.134], [-8.841, -4.372, 20.691], [-4.681, -4.368, 20.694], [-2.609, 0.139, 21.526], [-9.779, -7.83, 21.656], [-3.762, -7.83, 21.659], [-6.764, -3.921, 21.858], [-12.054, -10.622, 21.907], [-9.79, -10.619, 21.906], [-0.528, -0.822, 22.021], [-4.683, -0.815, 22.022], [-3.74, -2.817, 22.017], [-1.479, -2.82, 22.018], [-6.762, -9.534, 22.26], [-9.791, -5.699, 22.237], [-3.748, -5.699, 22.239]]}, "structure_relaxed_in_r2scan": {"lattice_angstrom": [[-8.311, 0.0, 0.0], [-4.156, -11.803, 0.0], [-0.492, 3.003, 40.586]], "species": ["P", "Ni", "Ni", "P", "P", "P", "P", "P", "P", "Ni", "Ni", "P", "P", "P", "P", "P", "P", "Ni", "Ni", "In", "In", "In", "As", "As", "As", "As", "In", "Al", "Al", "As", "As", "As", "Al", "Al", "As", "As", "As", "In", "As", "As", "In", "In", "In", "Al", "Al", "Al", "Al", "As", "As", "As", "As", "As", "As", "As", "As", "In", "In", "In", "In", "Al", "As", "Al", "As", "Al", "As", "Al", "As", "As", "As", "As", "As", "In", "In", "In", "In", "Al", "As", "Al", "As", "Al", "As", "Al", "As", "As", "As", "As", "As", "In", "In", "In", "In", "Al", "As", "Al", "As", "Al", "As", "Al", "As", "As", "As", "As", "As", "In", "In", "In", "In", "Al", "Al", "As", "Al", "Al", "As", "As", "As", "As", "In", "As", "As", "As", "In", "In", "In", "In", "Ni", "Ni", "Ni", "P", "P", "P", "P", "P", "P", "Ni", "Ni", "P", "P", "P", "P", "P", "P", "Ni", "Ni", "P", "P", "P", "P", "P", "P", "Ni", "Ni", "P", "P", "P", "P", "P", "P", "Ni", "Ni", "P", "P", "P", "P", "P", "P", "Ni", "Ni", "P", "P", "P", "P", "P", "P", "Ni", "Ni", "P", "P", "P", "P", "P", "P", "Ni", "Ni", "P", "P", "P", "P", "P"], "cartesian_positions_angstrom": [[-6.29, -4.791, -17.94], [-4.201, -0.226, -17.307], [-8.368, -0.23, -17.303], [-6.296, -7.647, -16.568], [-3.304, -3.628, -16.312], [-9.265, -3.646, -16.319], [-3.265, -6.504, -16.398], [-9.336, -6.514, -16.391], [-10.441, -11.621, -16.124], [-4.186, -8.528, -16.358], [-8.406, -8.526, -16.372], [-7.367, -10.385, -16.137], [-5.214, -10.399, -16.105], [-6.298, -5.47, -15.826], [-10.446, -9.49, -15.729], [-0.943, -1.454, -15.629], [-3.269, -1.435, -15.616], [-4.25, -5.108, -15.037], [-8.348, -5.136, -15.034], [-6.179, -3.448, -13.791], [-6.209, -8.452, -13.581], [-2.102, -3.937, -13.585], [-8.442, -1.84, -13.465], [-3.997, -1.793, -13.43], [-8.313, -6.858, -13.355], [-4.146, -6.826, -13.347], [-10.393, -8.471, -13.368], [-8.334, 0.009, -11.676], [-4.112, 0.042, -11.658], [-6.216, -10.36, -11.702], [-10.387, -10.438, -11.615], [-6.24, -4.472, -11.316], [-8.255, -5.878, -11.139], [-4.22, -5.87, -11.124], [-2.08, -4.672, -11.101], [-4.145, -1.202, -9.453], [-8.316, -1.202, -9.454], [-6.228, -8.971, -9.408], [-8.285, -7.372, -9.227], [-4.176, -7.37, -9.219], [-10.387, -8.937, -9.403], [-6.232, -2.79, -9.35], [-2.074, -2.796, -9.325], [-4.157, 0.009, -7.281], [-8.308, 0.01, -7.282], [-8.305, -5.886, -7.251], [-4.157, -5.883, -7.247], [-6.232, -4.5, -7.318], [-2.075, -4.512, -7.299], [-6.233, -10.476, -7.269], [-10.388, -10.461, -7.271], [-8.311, -7.249, -5.194], [-4.156, -7.249, -5.194], [-4.156, -1.348, -5.194], [-8.311, -1.348, -5.194], [-10.389, -8.852, -5.194], [-6.233, -8.852, -5.194], [-6.233, -2.951, -5.194], [-2.078, -2.951, -5.194], [-8.311, -5.901, -3.117], [-10.389, -10.455, -3.117], [-4.156, -5.901, -3.117], [-6.233, -10.455, -3.117], [-4.156, 0.0, -3.117], [-6.233, -4.554, -3.117], [0.0, 0.0, -3.117], [-2.078, -4.554, -3.117], [-8.311, -7.249, -1.039], [-4.156, -7.249, -1.039], [-4.156, -1.348, -1.039], [-8.311, -1.348, -1.039], [-10.389, -8.852, -1.039], [-6.233, -8.852, -1.039], [-6.233, -2.951, -1.039], [-2.078, -2.951, -1.039], [-8.311, -5.901, 1.039], [-10.389, -10.455, 1.039], [-4.156, -5.901, 1.039], [-6.233, -10.455, 1.039], [-4.156, 0.0, 1.039], [-6.233, -4.554, 1.039], [0.0, 0.0, 1.039], [-2.078, -4.554, 1.039], [-8.311, -7.249, 3.117], [-4.156, -7.249, 3.117], [-4.156, -1.348, 3.117], [-8.311, -1.348, 3.117], [-10.389, -8.852, 3.117], [-6.233, -8.852, 3.117], [-6.233, -2.951, 3.117], [-2.078, -2.951, 3.117], [-8.311, -5.901, 5.194], [-10.389, -10.455, 5.194], [-4.156, -5.901, 5.194], [-6.233, -10.455, 5.194], [-4.156, 0.0, 5.194], [-6.233, -4.554, 5.194], [0.0, 0.0, 5.194], [-2.078, -4.554, 5.194], [-8.344, -7.368, 7.152], [-4.157, -7.343, 7.237], [-4.164, -1.336, 7.267], [-8.314, -1.346, 7.28], [-6.225, -2.92, 7.236], [-2.092, -2.953, 7.309], [-6.245, -8.926, 7.33], [-10.418, -8.978, 7.396], [-8.27, -5.935, 9.106], [-4.167, -6.004, 9.295], [-6.194, -4.61, 9.21], [-8.342, -0.072, 9.412], [-4.268, -0.078, 9.395], [-6.301, -10.606, 9.395], [-2.078, -4.671, 9.308], [-10.434, -10.446, 9.649], [-8.155, -7.221, 11.113], [-2.243, -3.176, 11.467], [-4.272, -7.357, 11.379], [-4.219, -1.474, 11.418], [-8.396, -1.569, 11.366], [-6.287, -9.013, 11.443], [-6.275, -3.118, 11.399], [-10.287, -8.553, 11.701], [-7.094, -5.445, 12.797], [-4.612, -6.563, 13.562], [-8.78, -1.815, 13.614], [-4.702, -1.826, 13.643], [-6.688, -9.38, 13.983], [-9.392, -5.277, 14.211], [-3.162, -4.936, 13.461], [-9.858, -8.34, 14.439], [-6.723, -1.496, 14.405], [-3.756, -8.289, 14.635], [-8.807, -10.23, 14.786], [-4.725, -10.229, 14.834], [-6.502, -7.249, 14.649], [-1.487, -0.402, 14.85], [-3.74, -0.427, 14.891], [-1.291, -3.231, 15.015], [-3.623, -3.266, 14.884], [-10.924, -11.129, 15.095], [-8.889, -6.727, 15.831], [-4.71, -6.857, 16.011], [-6.742, -2.16, 16.512], [-5.655, -10.154, 16.843], [-7.946, -10.138, 16.815], [-2.656, -6.303, 16.816], [-3.746, -1.189, 17.031], [-1.47, -1.152, 17.02], [-4.674, -3.215, 17.072], [-8.809, -3.163, 17.103], [-7.905, -5.217, 17.185], [-5.626, -5.226, 17.186], [-6.763, -0.03, 17.255], [-5.666, -8.076, 17.528], [-7.97, -8.03, 17.461], [-2.614, -4.175, 17.543], [-8.857, -11.452, 18.402], [-4.702, -11.448, 18.411], [-2.629, -6.951, 18.953], [-5.612, -3.027, 19.152], [-7.907, -3.023, 19.168], [-6.792, -10.984, 19.42], [-7.921, -5.88, 19.368], [-5.633, -5.878, 19.378], [-8.868, -7.896, 19.566], [-4.723, -7.908, 19.595], [-3.772, -9.916, 19.768], [-9.798, -9.911, 19.761], [-2.603, -4.83, 19.662], [-5.622, -0.965, 19.972], [-7.93, -0.956, 19.972], [-6.794, -8.849, 20.153], [-8.846, -4.337, 20.711], [-4.686, -4.337, 20.697], [-2.633, 0.157, 21.541], [-9.805, -7.785, 21.663], [-3.779, -7.781, 21.675], [-6.785, -3.906, 21.874], [-12.073, -10.582, 21.944], [-9.802, -10.578, 21.944], [-0.544, -0.786, 22.05], [-4.706, -0.78, 22.053], [-3.759, -2.782, 22.057], [-1.482, -2.788, 22.069], [-6.78, -9.525, 22.256], [-9.798, -5.646, 22.252], [-3.777, -5.644, 22.26]]}}, {"contact_face": "(301)", "contact_strains_percent": [6.6, -4.2], "area_angstrom2": 98.1, "formula": "Al25As53In28Ni22P59", "electron_barrier_eV": 0.68, "hole_barrier_eV": 0.68, "interface_energy_J_per_m2": 1.22, "k_mesh": [4, 2, 1], "largest_force_eV_per_angstrom": 0.102, "relaxation_settled": true, "thickest_mixed_layer_angstrom": 0.6, "contact_atoms": 81, "contact_atoms_over_3.6_angstrom_from_the_semiconductors": 51, "structure_from_the_learned_potential": {"lattice_angstrom": [[-8.311, 0.0, 0.0], [-4.156, -11.803, 0.0], [-4.099, 0.038, 40.018]], "species": ["P", "P", "P", "Ni", "Ni", "P", "P", "P", "P", "P", "Ni", "P", "P", "Ni", "P", "P", "P", "As", "Ni", "Ni", "In", "As", "As", "As", "In", "As", "In", "In", "Al", "As", "Al", "Al", "As", "Al", "As", "As", "As", "As", "As", "As", "In", "In", "In", "In", "Al", "Al", "Al", "Al", "As", "As", "As", "As", "As", "As", "As", "As", "In", "In", "In", "In", "Al", "As", "Al", "As", "Al", "As", "Al", "As", "As", "As", "As", "As", "In", "In", "In", "In", "Al", "As", "Al", "As", "Al", "As", "Al", "As", "As", "As", "As", "As", "In", "In", "In", "In", "Al", "As", "Al", "As", "Al", "As", "Al", "As", "As", "As", "As", "As", "In", "In", "In", "In", "Al", "Al", "Al", "As", "Al", "As", "As", "As", "As", "As", "In", "In", "As", "As", "In", "In", "Ni", "Ni", "Al", "P", "P", "P", "P", "P", "Ni", "Ni", "P", "P", "P", "P", "P", "P", "Ni", "P", "Ni", "P", "P", "P", "P", "P", "Ni", "Ni", "P", "P", "P", "P", "P", "P", "Ni", "Ni", "P", "P", "P", "P", "P", "P", "P", "Ni", "Ni", "P", "P", "P", "P", "P", "P", "Ni", "Ni", "P", "P", "P", "P", "P", "P", "Ni", "Ni", "P", "P", "P", "P"], "cartesian_positions_angstrom": [[-3.595, -4.138, -19.606], [-3.58, -3.046, -17.676], [-7.711, -6.82, -17.635], [-9.789, -5.83, -17.212], [-5.634, -5.8, -17.059], [-7.704, -8.935, -16.87], [-3.511, -4.792, -16.371], [-6.732, -2.203, -16.416], [-9.002, -2.358, -16.367], [-10.777, -7.544, -16.152], [-9.794, -9.5, -16.177], [-8.861, -11.447, -16.24], [-6.624, -11.496, -16.144], [-5.628, -9.497, -16.04], [-4.684, -7.44, -15.69], [-8.856, -4.483, -15.608], [-6.621, -4.311, -15.595], [-11.788, -10.605, -15.041], [-6.023, -0.725, -14.946], [-1.816, -1.299, -14.835], [-2.54, -3.677, -14.0], [-8.346, -7.188, -13.647], [-3.95, -1.216, -13.625], [-8.126, -0.947, -13.614], [-6.416, -8.956, -13.528], [-4.294, -7.354, -13.319], [-10.378, -8.846, -13.395], [-6.079, -2.932, -13.411], [-8.367, -6.015, -11.514], [-2.118, -4.59, -11.547], [-4.057, -0.082, -11.378], [-4.226, -5.828, -11.39], [-6.184, -10.508, -11.428], [-8.189, 0.085, -11.365], [-6.332, -4.544, -11.381], [-10.239, -10.473, -11.339], [-4.155, -7.259, -9.366], [-8.315, -1.34, -9.353], [-8.296, -7.204, -9.34], [-4.145, -1.392, -9.31], [-2.065, -2.967, -9.436], [-6.249, -8.846, -9.385], [-10.346, -8.826, -9.313], [-6.253, -2.941, -9.301], [-4.139, -5.91, -7.28], [-8.328, 0.003, -7.267], [-4.151, 0.003, -7.26], [-8.307, -5.89, -7.257], [-2.068, -4.542, -7.311], [-6.24, -10.442, -7.288], [-10.395, -10.464, -7.264], [-6.22, -4.568, -7.254], [-8.311, -7.249, -5.194], [-4.156, -7.249, -5.194], [-4.156, -1.348, -5.194], [-8.311, -1.348, -5.194], [-10.389, -8.852, -5.194], [-6.233, -8.852, -5.194], [-6.233, -2.951, -5.194], [-2.078, -2.951, -5.194], [-8.311, -5.901, -3.117], [-10.389, -10.455, -3.117], [-4.156, -5.901, -3.117], [-6.233, -10.455, -3.117], [-4.156, 0.0, -3.117], [-6.233, -4.554, -3.117], [0.0, 0.0, -3.117], [-2.078, -4.554, -3.117], [-8.311, -7.249, -1.039], [-4.156, -7.249, -1.039], [-4.156, -1.348, -1.039], [-8.311, -1.348, -1.039], [-10.389, -8.852, -1.039], [-6.233, -8.852, -1.039], [-6.233, -2.951, -1.039], [-2.078, -2.951, -1.039], [-8.311, -5.901, 1.039], [-10.389, -10.455, 1.039], [-4.156, -5.901, 1.039], [-6.233, -10.455, 1.039], [-4.156, 0.0, 1.039], [-6.233, -4.554, 1.039], [0.0, 0.0, 1.039], [-2.078, -4.554, 1.039], [-8.311, -7.249, 3.117], [-4.156, -7.249, 3.117], [-4.156, -1.348, 3.117], [-8.311, -1.348, 3.117], [-10.389, -8.852, 3.117], [-6.233, -8.852, 3.117], [-6.233, -2.951, 3.117], [-2.078, -2.951, 3.117], [-8.311, -5.901, 5.194], [-10.389, -10.455, 5.194], [-4.156, -5.901, 5.194], [-6.233, -10.455, 5.194], [-4.156, 0.0, 5.194], [-6.233, -4.554, 5.194], [0.0, 0.0, 5.194], [-2.078, -4.554, 5.194], [-8.31, -7.29, 7.229], [-4.165, -1.333, 7.24], [-8.308, -1.347, 7.264], [-4.158, -7.26, 7.285], [-2.09, -2.944, 7.281], [-10.408, -8.861, 7.292], [-6.228, -2.953, 7.297], [-6.22, -8.882, 7.296], [-4.211, 0.12, 9.225], [-8.33, -6.006, 9.324], [-8.252, -0.058, 9.37], [-6.234, -4.669, 9.313], [-4.151, -5.942, 9.384], [-2.085, -4.616, 9.318], [-6.203, -10.506, 9.398], [-10.429, -10.37, 9.456], [-4.347, -1.378, 11.111], [-8.119, -1.611, 11.297], [-6.415, -8.715, 11.291], [-2.139, -3.014, 11.377], [-8.325, -6.978, 11.516], [-4.197, -7.318, 11.518], [-6.087, -3.504, 11.644], [-10.252, -8.793, 11.609], [-6.164, -1.001, 12.844], [-0.253, -0.541, 13.348], [-3.738, -1.116, 13.446], [-11.517, -10.614, 13.612], [-3.394, -3.477, 13.642], [-4.562, -6.503, 13.754], [-6.595, -9.506, 13.792], [-8.807, -9.403, 13.851], [-5.478, -4.455, 14.128], [-9.8, -4.413, 14.367], [-8.779, -2.467, 14.387], [-6.557, -2.504, 14.366], [-2.334, -6.422, 14.115], [-1.998, 0.2, 14.376], [-9.605, -11.37, 14.451], [-7.646, -5.01, 14.982], [-5.578, -8.111, 15.335], [-3.521, -9.182, 15.356], [-9.763, -8.056, 15.469], [-7.657, -7.088, 15.833], [-4.672, -4.693, 16.21], [-2.438, -4.731, 16.279], [-6.504, -1.778, 16.488], [-8.868, -1.793, 16.494], [-1.667, 0.106, 16.603], [-5.442, 0.117, 16.629], [-6.553, -9.622, 16.74], [-8.802, -9.62, 16.773], [-10.702, -6.812, 17.051], [-4.685, -6.811, 16.972], [-7.664, -4.359, 17.184], [-3.547, -0.374, 17.689], [-1.475, -3.41, 17.827], [-5.581, -3.411, 17.808], [-11.814, -9.57, 17.614], [-7.666, -6.41, 17.997], [-3.534, -2.436, 18.371], [-0.496, 0.532, 18.411], [-6.584, 0.494, 18.456], [-6.535, -8.935, 18.896], [-8.815, -8.933, 18.925], [-9.749, -6.921, 19.145], [-5.612, -6.918, 19.075], [-2.379, -4.919, 19.285], [-4.667, -4.92, 19.263], [-6.567, -2.408, 19.533], [-8.823, -2.411, 19.558], [-7.687, -11.453, 19.813], [-3.521, -7.428, 20.215], [-9.753, -10.446, 20.304], [-5.619, -10.449, 20.282], [-3.55, -1.725, 20.531], [-3.522, -9.518, 20.933], [-8.839, -7.027, 21.266], [-6.563, -7.031, 21.208], [-2.389, -4.274, 21.458], [-4.662, -4.265, 21.428], [-5.541, -2.213, 21.545], [-1.584, -2.194, 21.56], [-6.521, -0.207, 21.688], [-0.556, -0.213, 21.643], [-6.592, -9.16, 21.921], [-8.84, -9.199, 21.944]]}, "structure_relaxed_in_r2scan": {"lattice_angstrom": [[-8.311, 0.0, 0.0], [-4.156, -11.803, 0.0], [-4.078, 0.082, 40.027]], "species": ["P", "P", "P", "Ni", "Ni", "P", "P", "P", "P", "P", "Ni", "P", "P", "Ni", "P", "P", "P", "As", "Ni", "Ni", "In", "As", "As", "As", "In", "As", "In", "In", "Al", "As", "Al", "Al", "As", "Al", "As", "As", "As", "As", "As", "As", "In", "In", "In", "In", "Al", "Al", "Al", "Al", "As", "As", "As", "As", "As", "As", "As", "As", "In", "In", "In", "In", "Al", "As", "Al", "As", "Al", "As", "Al", "As", "As", "As", "As", "As", "In", "In", "In", "In", "Al", "As", "Al", "As", "Al", "As", "Al", "As", "As", "As", "As", "As", "In", "In", "In", "In", "Al", "As", "Al", "As", "Al", "As", "Al", "As", "As", "As", "As", "As", "In", "In", "In", "In", "Al", "Al", "Al", "As", "Al", "As", "As", "As", "As", "As", "In", "In", "As", "As", "In", "In", "Ni", "Ni", "Al", "P", "P", "P", "P", "P", "Ni", "Ni", "P", "P", "P", "P", "P", "P", "Ni", "P", "Ni", "P", "P", "P", "P", "P", "Ni", "Ni", "P", "P", "P", "P", "P", "P", "Ni", "Ni", "P", "P", "P", "P", "P", "P", "P", "Ni", "Ni", "P", "P", "P", "P", "P", "P", "Ni", "Ni", "P", "P", "P", "P", "P", "P", "Ni", "Ni", "P", "P", "P", "P"], "cartesian_positions_angstrom": [[-3.63, -4.234, -19.535], [-3.583, -3.074, -17.643], [-7.746, -6.837, -17.642], [-9.8, -5.842, -17.216], [-5.68, -5.831, -17.08], [-7.744, -8.95, -16.881], [-3.518, -4.782, -16.317], [-6.716, -2.252, -16.419], [-8.989, -2.374, -16.372], [-10.853, -7.563, -16.249], [-9.831, -9.518, -16.161], [-8.89, -11.471, -16.201], [-6.633, -11.503, -16.123], [-5.677, -9.494, -16.076], [-4.729, -7.441, -15.703], [-8.852, -4.486, -15.617], [-6.628, -4.357, -15.591], [-11.776, -10.6, -15.052], [-5.99, -0.821, -14.915], [-1.766, -1.264, -14.827], [-2.502, -3.635, -14.005], [-8.315, -7.16, -13.63], [-3.938, -1.222, -13.612], [-8.112, -0.876, -13.635], [-6.42, -8.968, -13.567], [-4.301, -7.355, -13.325], [-10.357, -8.795, -13.451], [-6.01, -2.99, -13.42], [-8.364, -6.015, -11.499], [-2.107, -4.57, -11.544], [-4.069, -0.07, -11.382], [-4.215, -5.816, -11.394], [-6.186, -10.503, -11.442], [-8.179, 0.099, -11.356], [-6.333, -4.532, -11.362], [-10.24, -10.431, -11.374], [-4.159, -7.255, -9.368], [-8.313, -1.334, -9.345], [-8.296, -7.208, -9.33], [-4.143, -1.381, -9.308], [-2.064, -2.958, -9.441], [-6.25, -8.843, -9.399], [-10.35, -8.819, -9.326], [-6.248, -2.925, -9.294], [-4.14, -5.906, -7.282], [-8.325, 0.011, -7.266], [-4.15, 0.01, -7.261], [-8.308, -5.885, -7.256], [-2.07, -4.533, -7.314], [-6.238, -10.431, -7.293], [-10.394, -10.451, -7.27], [-6.221, -4.559, -7.256], [-8.311, -7.249, -5.194], [-4.156, -7.249, -5.194], [-4.156, -1.348, -5.194], [-8.311, -1.348, -5.194], [-10.389, -8.852, -5.194], [-6.233, -8.852, -5.194], [-6.233, -2.951, -5.194], [-2.078, -2.951, -5.194], [-8.311, -5.901, -3.117], [-10.389, -10.455, -3.117], [-4.156, -5.901, -3.117], [-6.233, -10.455, -3.117], [-4.156, 0.0, -3.117], [-6.233, -4.554, -3.117], [0.0, 0.0, -3.117], [-2.078, -4.554, -3.117], [-8.311, -7.249, -1.039], [-4.156, -7.249, -1.039], [-4.156, -1.348, -1.039], [-8.311, -1.348, -1.039], [-10.389, -8.852, -1.039], [-6.233, -8.852, -1.039], [-6.233, -2.951, -1.039], [-2.078, -2.951, -1.039], [-8.311, -5.901, 1.039], [-10.389, -10.455, 1.039], [-4.156, -5.901, 1.039], [-6.233, -10.455, 1.039], [-4.156, 0.0, 1.039], [-6.233, -4.554, 1.039], [0.0, 0.0, 1.039], [-2.078, -4.554, 1.039], [-8.311, -7.249, 3.117], [-4.156, -7.249, 3.117], [-4.156, -1.348, 3.117], [-8.311, -1.348, 3.117], [-10.389, -8.852, 3.117], [-6.233, -8.852, 3.117], [-6.233, -2.951, 3.117], [-2.078, -2.951, 3.117], [-8.311, -5.901, 5.194], [-10.389, -10.455, 5.194], [-4.156, -5.901, 5.194], [-6.233, -10.455, 5.194], [-4.156, 0.0, 5.194], [-6.233, -4.554, 5.194], [0.0, 0.0, 5.194], [-2.078, -4.554, 5.194], [-8.305, -7.293, 7.226], [-4.163, -1.343, 7.239], [-8.307, -1.36, 7.256], [-4.163, -7.27, 7.281], [-2.087, -2.954, 7.287], [-10.405, -8.855, 7.284], [-6.225, -2.955, 7.302], [-6.222, -8.892, 7.304], [-4.223, 0.106, 9.229], [-8.315, -6.001, 9.322], [-8.251, -0.064, 9.365], [-6.221, -4.663, 9.317], [-4.146, -5.948, 9.384], [-2.08, -4.618, 9.324], [-6.21, -10.519, 9.397], [-10.43, -10.362, 9.436], [-4.377, -1.353, 11.149], [-8.153, -1.636, 11.253], [-6.399, -8.727, 11.289], [-2.182, -2.952, 11.337], [-8.305, -6.981, 11.507], [-4.183, -7.339, 11.533], [-6.1, -3.458, 11.637], [-10.222, -8.79, 11.594], [-6.155, -0.929, 12.915], [-0.317, -0.564, 13.31], [-3.731, -1.104, 13.491], [-11.495, -10.659, 13.507], [-3.377, -3.471, 13.616], [-4.585, -6.516, 13.766], [-6.582, -9.498, 13.798], [-8.8, -9.392, 13.848], [-5.489, -4.447, 14.142], [-9.786, -4.406, 14.357], [-8.769, -2.453, 14.393], [-6.54, -2.502, 14.372], [-2.331, -6.415, 14.081], [-1.986, 0.21, 14.415], [-9.554, -11.352, 14.475], [-7.654, -5.01, 14.999], [-5.587, -8.111, 15.317], [-3.51, -9.203, 15.27], [-9.75, -8.052, 15.443], [-7.66, -7.083, 15.841], [-4.66, -4.693, 16.221], [-2.414, -4.719, 16.283], [-6.468, -1.776, 16.5], [-8.852, -1.78, 16.514], [-1.657, 0.113, 16.621], [-5.421, 0.132, 16.648], [-6.555, -9.6, 16.752], [-8.812, -9.598, 16.775], [-10.71, -6.821, 17.056], [-4.675, -6.818, 16.984], [-7.653, -4.371, 17.198], [-3.541, -0.39, 17.686], [-1.481, -3.397, 17.849], [-5.56, -3.405, 17.816], [-11.888, -9.649, 17.53], [-7.657, -6.401, 18.007], [-3.523, -2.44, 18.372], [-0.5, 0.457, 18.471], [-6.603, 0.499, 18.464], [-6.53, -8.94, 18.896], [-8.832, -8.931, 18.932], [-9.758, -6.925, 19.134], [-5.607, -6.925, 19.082], [-2.381, -4.926, 19.303], [-4.663, -4.937, 19.27], [-6.588, -2.489, 19.55], [-8.797, -2.459, 19.57], [-7.689, -11.462, 19.812], [-3.528, -7.43, 20.214], [-9.768, -10.447, 20.308], [-5.632, -10.468, 20.293], [-3.542, -1.72, 20.537], [-3.536, -9.512, 20.945], [-8.856, -7.019, 21.253], [-6.572, -7.028, 21.219], [-2.391, -4.271, 21.463], [-4.664, -4.263, 21.43], [-5.55, -2.203, 21.549], [-1.552, -2.192, 21.561], [-6.53, -0.197, 21.698], [-0.542, -0.208, 21.67], [-6.594, -9.173, 21.912], [-8.852, -9.192, 21.927]]}}], "notes_on_the_results": {"notes": ["the search could add or remove atoms at the chemical potentials given, as if from a reservoir, and the interface energy includes what that gained; had the two crystals been their only source, with pure elements left over or the alloy's proportions shifted, the same cells would give 1.25 J/m², or less if those elements reacted in turn"]}, "run_times": ["structure search with the learned potential PET-MAD, 2 runs (187 to 188 atoms): 931 to 1,057 s each on 16 vCPUs (AMD EPYC).", "r²SCAN relaxation in our DFT code, 2 runs (187 to 188 atoms): 210 to 596 s each on 16 vCPUs (AMD EPYC).", "r²SCAN single point in our DFT code (188 atoms): 1,830 s on 16 vCPUs (AMD EPYC).", "r²SCAN single point in our DFT code (187 atoms): 252 s on 16 vCPUs (AMD EPYC)."]}